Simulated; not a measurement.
{"formula": "Cu2CdSnSe3S", "space_group": "Cm", "property": "self-trapping of a carrier as a small polaron", "of": {"carrier": "hole"}, "method": {"name": "r²SCAN supercell at one k-point, searched from several distortions in PBEsol, with the carrier's self-interaction avoided by taking its energy from an orbital of the distorted, neutral cell and its forces from a run with a twentieth of it", "program": "VASP 6.6.1, with our DFT code for the permittivities", "known_error": "In 34 cases in oxides and halides, of which only three were free holes, it agreed with measurement on whether a carrier traps itself."}, "notes": ["A starting distortion around a single atom was calculated for Cu, Se and S, and for no other element.", "Only a few of the crystal's bonds and sites were distorted, so a trap elsewhere isn't ruled out.", "The values leave out spin–orbit coupling.", "The remaining notes are on the crystal's structure and ground state.", "r²SCAN puts Cu's and Ag's filled d levels too high, so such a compound's gap is typically 0.6 to 1.1 eV too narrow, and can close."], "values": {"trapping_energy_eV": 0.0}, "structure": {"cell": {"a": 8.172, "b": 8.185, "c": 6.962, "beta": 125.59}, "sites": [["Cu", "4b", 0, 0.2357, 0], ["Cd", "2a", 0.4854, 0, 0.4789], ["Sn", "2a", 0.9977, 0, 0.4849], ["Se", "2a", 0.6104, 0, 0.2018], ["Se", "4b", 0.1355, 0.2452, 0.7686], ["S", "2a", 0.0995, 0, 0.2129]], "relaxed_in": "r²SCAN", "starting_structure": "a calculated one from the Open Quantum Materials Database"}, "ground_state": {"method": "r²SCAN", "program": "our DFT code", "energy_above_hull_meV_per_atom": 13, "magnetic_order": "none"}, "notes_on_the_results": {"notes": ["The supercell has 48 atoms, and its images lie 10.7 Å apart. In that cell, at one mean-value k-point, away from Γ, VASP relaxed seven starting distortions with PBEsol, in which none bound the hole, and then the likeliest of them with r²SCAN. In r²SCAN, at that k-point, the undistorted cell's highest filled orbital is 61% on Cu, 28% on Se and 7% on S, counting only what lies within spheres about the atoms.", "No self-trapped hole was found. From the likeliest starting structure it spread too far to count as localised in both functionals, even when the forces that it exerts on the atoms were artificially increased. So the trapping energy is given as 0. A large polaron, wider than the cell, isn't ruled out."]}, "run_times": {"this_property": ["Our DFT code, r²SCAN single point (8 atoms, 60 k-points): 20 s on 4 vCPUs (AMD EPYC).", "Our DFT code, r²SCAN DFPT permittivity and Born charges with their ground state (8 atoms, 45 k-points): 2.4 min on 16 vCPUs (AMD EPYC).", "Our DFT code, r²SCAN DFPT Γ-point phonons with their ground state (8 atoms, 45 k-points): 12 min on 16 vCPUs (AMD EPYC)."]}}